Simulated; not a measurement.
{"formula": "LaAlO3", "space_group": "R-3c", "property": "a dopant's or impurity's charge states, levels and formation energy", "of": {"defect": "interstitial K"}, "series": ["Guests between the atoms in LaAlO3 (R-3c)", "K between the atoms in different crystals"], "results": {"r²SCAN": {"method": {"name": "r²SCAN supercell at one k-point, searched from several starting structures in PBEsol, corrected for its size, and set against HSE06's band edges, with the energies of the states that are stable or nearly so from a larger supercell of 200 atoms", "program": "VASP 6.6.1 for the supercells and the alignment of the band edges, and our DFT code for the host's permittivities, gap in HSE06 and competing phases, with our own scripts for the search, the relaxations and the size correction", "known_error": "As it's run here, against 10 measured levels of interstitials (all in Si or Ge), this method was 0.08 eV off on average, or 7% of the gap (18% at worst), where guessing mid-gap is 27% off. Any that it didn't find in the gap (2) count as at its edge. That passed our mark. The tests of the method as it's run here weren't blind: the calculation, and our rules for which values count, were refined after results on those cases had been seen, though nothing was fitted to them. Formation energies were checked only for 8 interstitial 3d metals in Si, and were 0.43 eV (16%) from measured ones on average, and mostly too low.", "formation_energies": "They are VASP's, all raised by 0.04 eV, which is our DFT code's difference from it on single points at a charge of +1, each with its own elements. That is because VASP's PAW files here are lighter."}, "values": {"host_band_gap_in_HSE06_eV": 5.32, "stable_charges": [1, 0], "further_charges_may_be_stable": true, "transition_levels": [{"charges": "+1/0", "above_valence_band_eV": null, "below_conduction_band_eV": null}], "formation_energy_with_fermi_level_at_valence_band_top_eV": {"+1": 5.6, "0": null}, "formation_energy_with_fermi_level_in_mid_gap_eV": 8.26, "growth_for_these_energies": {"favours_the_defect": "most", "chemical_potentials_from_elements_at_0_K_eV": {"K": 0.0}, "in_equilibrium_with": ["elemental K"]}, "unpaired_electrons": {"+1": 0, "0": 1}}, "bader_charges": {"method": "Bader's partition of r²SCAN's density in our DFT code, on VASP's structures and spins, in units of e. They are usually much smaller than formal charges.", "by_the_cell's_charge": {"+1": {"guest": 0.68, "nearest_neighbours": [{"element": "La", "count": 1, "mean_charge": 1.99, "in_the_perfect_crystal": 2.15}, {"element": "O", "count": 4, "mean_charge": -1.55, "in_the_perfect_crystal": -1.58}]}}}, "second_code": {"method": "Our DFT code repeated the stable states in r²SCAN as single points on VASP's structures and spins, with its own PAW files and its own energies of the elements. It then searched each for a lower electronic state, with the spin free and the atoms held. The structures, the band edges, any change in a larger supercell and any hydrogen-like estimate are taken from the first calculation, so those aren't checked. For a localised carrier only the closed shell at its structure was repeated, since its energy is taken from that.", "formation_energy_from_the_elements_in_mid_gap": {"VASP_eV": 8.22, "dft_eV": 8.26, "difference_as_percent": 0.5}, "search_by_charge": {"+1": "It found no state more than 0.05 eV lower."}}}, "HSE06": {"method": {"name": "HSE06 supercell at one k-point, with the atoms relaxed from where r²SCAN left them after a search in PBEsol, and corrected for its size, with r²SCAN's changes of energy in a larger supercell of 200 atoms", "program": "Our DFT code, after the semilocal runs in VASP 6.6.1, with our own scripts for the search, the relaxations and the size correction", "known_error": "As it's run here, against 9 measured levels of interstitials (all in Si or Ge), this method was 0.13 eV off on average, or 12% of the gap (28% at worst), where guessing mid-gap is 26% off. Any that it didn't find in the gap (2) count as at its edge. That missed our pass mark, since it lacked over a fifth of the levels. It gave no value for 1 more. The tests of the method as it's run here weren't blind: the calculation, and our rules for which values count, were refined after results on those cases had been seen, though nothing was fitted to them."}, "values": {"host_band_gap_eV": 5.48, "stable_charges": null, "transition_levels": [{"charges": "+1/0", "above_valence_band_eV": null, "below_conduction_band_eV": null}]}}, "DD-RSH-CAM": {"method": {"name": "DD-RSH-CAM supercell at one k-point, with the atoms relaxed from where r²SCAN left them after a search in PBEsol, and corrected for its size, with r²SCAN's changes of energy in a larger supercell of 200 atoms", "program": "Our DFT code, after the semilocal runs in VASP 6.6.1, with our own scripts for the search, the relaxations and the size correction", "known_error": "As it's run here, against 9 measured levels of interstitials (all in Si or Ge), this method was 0.23 eV off on average, or 20% of the gap (54% at worst), and mostly too high, where guessing mid-gap is 26% off. Any that it didn't find in the gap (2) count as at its edge. That missed our pass mark, since it lacked over a fifth of the levels. It gave no value for 1 more. The tests of the method as it's run here weren't blind: the calculation, and our rules for which values count, were refined after results on those cases had been seen, though nothing was fitted to them."}, "values": {"host_band_gap_eV": 6.42, "stable_charges": null, "transition_levels": [{"charges": "+1/0", "above_valence_band_eV": null, "below_conduction_band_eV": null}]}}}, "agreement": "This defect has settled charges or levels only in r²SCAN, so no other functional confirms them.", "formation_energy_from_the_elements_in_mid_gap": {"about": "The guest comes from its element at 0 K, and any atom that it replaces returns to its own, so no compound limits their chemical potentials. The Fermi level is in the middle of HSE06's gap, and each method has its own lowest charge there. The elements have r²SCAN's structures and magnetic orders in each method, but for weak moments and moves worth under 0.05 eV, and any change that r²SCAN found in a larger supercell is added in each. Unless it's noted otherwise, the r²SCAN and rev-vdW-DF2 values are VASP's, shifted by our DFT code's difference from it on single points in r²SCAN. The HSE06 value comes from the same code and supercells as its levels, with no dispersion forces. The rev-vdW-DF2 value comes from single points in VASP on r²SCAN's structures and spins, at each charge within 0.5 eV of the lowest in r²SCAN. HSE06's and rev-vdW-DF2's formation energies haven't been checked against measurements.", "r²SCAN": {"program": "VASP, shifted towards our DFT code", "charge": 1, "energy_eV": 8.26}, "HSE06": {"program": "our DFT code", "charge": 1, "energy_eV": 8.38, "by_charge_with_fermi_level_at_valence_band_top_eV": {"+1": 5.64}}, "rev-vdW-DF2": {"program": "VASP, shifted towards our DFT code", "charge": 1, "energy_eV": 8.03}, "agreement": {"on_the_sign": "they agree", "spread_eV": 0.35, "spread_as_percent_of_the_mean_size": 4}}, "explaining_quantities": {"about": "These are for the first supercell, and the charges that came out stable, except those whose energy is only an estimate. Each functional relaxes from the last one's structure, and stops once it's predicted to gain under 8 meV more (16 in r²SCAN, after its first step), so distances may be a few hundredths of an Å off its own minimum, or still the last one's. One k-point can split bonds that should be equal, by as much as 6% for a soft centre in a narrow gap, and so a splitting of that size doesn't show a real distortion. A guest's move off its site may be false too. Orbitals are Kohn–Sham ones at the supercell's one k-point, which misses the band edges, and count from that functional's own valence-band top with no correction for the cell's charge, so they aren't transition levels. The nearest atoms needn't all be bonded.", "host_band_edges_on_r²SCAN's_structure_with_the_mean_potentials_aligned": {"r²SCAN": {"valence_band_top_eV": 0.0, "conduction_band_bottom_eV": 4.39}, "HSE06": {"valence_band_top_eV": -0.78, "conduction_band_bottom_eV": 4.54}}, "host_static_permittivity_in_r²SCAN_principal_values": [26.1, 26.1, 29.2], "r²SCAN": {"moments_and_shares": "within VASP's atomic spheres", "by_charge": {"+1": {"nearest_atoms_Å": {"O": [2.2, 2.21, 2.22, 2.24, 2.75], "La": [2.39, 2.71]}, "largest_move_of_a_host_atom_Å": 0.96, "the_cell's_moment_μB": 0, "highest_filled_orbital": {"eV": -0.1, "percent_on_the_guest": 0}, "lowest_empty_orbital": {"eV": 4.41, "percent_on_the_guest": 8}}, "0": {"is_settled": false, "nearest_atoms_Å": {"O": [2.21, 2.21, 2.23, 2.25, 2.75], "La": [2.43, 2.72]}, "largest_move_of_a_host_atom_Å": 1.01, "percent_of_the_trapped_carrier_on_the_guest": 7}}}, "HSE06": {"moments_and_shares": "Hirshfeld's and Voronoi's, in our DFT code", "by_charge": {"+1": {"is_settled": false, "nearest_atoms_Å": {"O": [2.2, 2.21, 2.23, 2.25, 2.73], "La": [2.4, 2.71]}, "largest_move_of_a_host_atom_Å": 0.96, "the_cell's_moment_μB": 0, "highest_filled_orbital": {"eV": -0.1, "percent_on_the_guest": 0}, "lowest_empty_orbital": {"eV": 5.51, "percent_on_the_guest": 3}}, "0": {"is_settled": false, "nearest_atoms_Å": {"O": [2.21, 2.22, 2.24, 2.25, 2.72], "La": [2.43, 2.74], "Al": [2.76]}, "largest_move_of_a_host_atom_Å": 1.02, "the_cell's_moment_μB": 1, "moment_on_the_guest_μB": 0.03, "highest_filled_orbital": {"eV": 4.74, "percent_on_the_guest": 3}, "lowest_empty_orbital": {"eV": 5.77, "percent_on_the_guest": 2}}}}, "DD-RSH-CAM": {"moments_and_shares": "Hirshfeld's and Voronoi's, in our DFT code", "by_charge": {"+1": {"is_settled": false, "nearest_atoms_Å": {"O": [2.2, 2.21, 2.23, 2.25], "La": [2.4, 2.71]}, "largest_move_of_a_host_atom_Å": 0.96, "the_cell's_moment_μB": 0, "highest_filled_orbital": {"eV": -0.11, "percent_on_the_guest": 0}, "lowest_empty_orbital": {"eV": 6.55, "percent_on_the_guest": 3}}, "0": {"is_settled": false, "nearest_atoms_Å": {"O": [2.21, 2.21, 2.23, 2.25, 2.74], "La": [2.43, 2.75]}, "largest_move_of_a_host_atom_Å": 1.03, "the_cell's_moment_μB": 1, "moment_on_the_guest_μB": 0.03, "highest_filled_orbital": {"eV": 5.12, "percent_on_the_guest": 3}, "lowest_empty_orbital": {"eV": 6.81, "percent_on_the_guest": 2}}}}}, "structure": {"host": {"relaxed_in": "r²SCAN", "relaxed_by": "our DFT code", "cell": {"a": 5.369, "c": 13.111}, "sites": [["La", "6a", 0, 0, 0.25], ["Al", "6b", 0, 0, 0], ["O", "18e", 0.47, 0, 0.25]], "starting_structure": "a measured one from the Crystallography Open Database"}, "defect_in_r²SCAN": {"supercell_vectors_Å": [[-5.369, 3.1, 8.74], [-5.369, -3.1, -8.74], [0.0, -6.199, 8.74]], "the_16_nearest_atoms_from_the_guest_by_charge_Å": {"+1": [["O", 2.01, -0.5, 0.75], ["O", 0.53, -1.39, -1.64], ["O", -1.1, 1.14, -1.56], ["O", 0.39, 2.01, 0.91], ["La", -1.7, -0.96, 1.39], ["La", 1.9, 1.15, -1.55], ["O", 0.16, -2.61, 0.83], ["Al", 1.72, -2.14, -0.29], ["Al", -1.02, -0.55, -2.51], ["Al", 1.71, 1.02, 1.93], ["Al", -1.02, 2.59, -0.28], ["O", -2.21, -1.37, -1.18], ["O", 0.27, 0.05, 2.86], ["O", -2.34, 1.69, 0.84], ["O", 0.37, 3.31, -1.37], ["O", 0.22, 0.3, -3.67]], "0, not settled": [["O", 2.01, -0.51, 0.76], ["O", 0.53, -1.38, -1.65], ["O", -1.09, 1.15, -1.57], ["O", 0.41, 2.02, 0.9], ["La", -1.73, -0.96, 1.4], ["La", 1.91, 1.15, -1.56], ["O", 0.18, -2.62, 0.82], ["Al", 1.73, -2.13, -0.29], ["Al", -1.01, -0.54, -2.52], ["Al", 1.71, 1.04, 1.93], ["Al", -1.01, 2.59, -0.29], ["O", -2.22, -1.35, -1.19], ["O", 0.27, 0.08, 2.86], ["O", -2.33, 1.69, 0.83], ["O", 0.37, 3.34, -1.38], ["O", 0.24, 0.3, -3.67]]}}}, "notes": {"on all the methods": ["Charges from +1 to −1 were calculated, in a supercell of 80 atoms whose images lie 10.7 Å apart. There, at one mean-value k-point, away from Γ, VASP relaxed twelve defect structures with PBEsol, and then, with r²SCAN, the best at each charge that the defect held. A relaxation stops, often at its first step in the second functional, once it is predicted to gain under 4 meV more in the first or 8 meV in the second (16 after its first step), and that gain is counted. One that runs out of steps may have up to 50 meV left. The size correction (after Kumagai and Oba) uses a static permittivity of 26 to 29 by axis. Of the structures in PBEsol, 4 began from random places, at a charge of +1. Where PBEsol left other forms near the best there, the lowest few were relaxed in r²SCAN too. That stage found no clearly lower state that is counted. Since the first supercell's size can decide between close structures, one more of them, at a charge of +1, was relaxed in r²SCAN in a larger one too. No clearly lower state came of that.", "Much of the conduction-band bottom lies on La, whose 4f levels r²SCAN misplaces, so the defect's levels are less sure than usual.", "Only its likeliest places and some random ones were calculated, so a lower one may have been missed.", "A guest that takes a host atom's site, and leaves that atom between the others, can count as this defect too, but the search often misses such forms. The values aren't compared with those of the two as separate defects, which may cost less.", "Only the nearest neighbours are listed, so longer bonds may be left out.", "Every value leaves out spin–orbit coupling, which in r²SCAN hardly changes the host's gap.", "The host was relaxed with its symmetry kept. On a coarser k-mesh that both codes took, VASP's gap with the supercell's PAW files differs from our DFT code's in HSE06 by +0.005 eV (+0.1%), and in DD-RSH-CAM by +0.012 eV (+0.2%).", "DD-RSH-CAM's share of exact exchange comes from the electronic permittivity in r²SCAN, and wasn't made self-consistent. Fitted to the screening in the random-phase approximation on r²SCAN's bands, its inverse range is 1.53 Å⁻¹.", "The search can still miss a lower structure. In 91 settled defects of a random sample, twelve further random starting structures at each charge that they held lowered the least energy at some Fermi level by over 0.1 eV in 11, in r²SCAN's first supercell. The median of those falls was 0.4 eV (17% of the gap), and the largest 1.9 eV. Counting unstable charges too, 27 of 424 states fell by over 0.1 eV. This record's values include no such further random structures.", "To scale any error here, 0.1 eV is 1.9% of this crystal's gap in HSE06. The tests and other runs of ours that the methods' notes cite mostly used earlier builds of the programs."], "on r²SCAN": ["Aligned by the mean electrostatic potential, HSE06's valence-band top lies 0.78 eV below r²SCAN's, and its conduction-band bottom 0.14 eV above r²SCAN's, whose gap is 4.39 eV with the supercell's settings. Unless it is said below, a deep level stays put while those edges move, so its depth changes by that edge's shift.", "With r²SCAN, VASP also relaxed the states that are stable or nearly so in a larger supercell, of 200 atoms whose images lie 14.2 Å apart, and corrected them likewise. That changed their energies by −0.12 eV at +1 and −0.14 eV at 0 with the electron trapped. The results include those changes, while the structures and the relaxation that follows a capture are the first cell's. Any other charge takes the change of the nearest one that was repeated without a trapped carrier. Counting from the valence-band top, the first cell alone gave (+1/0) at 4.59 eV. Not all of that is settled. A still larger cell might move the formation energy by up to as much again, either way.", "It isn't known whether the defect can turn negative.", "At a charge of +1, it has 4 O at 2.20 to 2.24 Å and 1 La at 2.39 Å, and one La atom has moved 1.0 Å away from it. At a charge of 0 the defect has the localised electron. 50% of its orbital is on one La, with 26% on another La and 7% on one K, up to 5.4 Å away. The first La's 12 bonds to O, of 2.42 to 2.98 Å, change by between −0.03 and +0.08 Å.", "The following capture's numbers are only for information, and aren't settled, since the energy of one of its two charges isn't. At a charge of 0 the defect can capture a hole from the valence-band top, which frees 4.57 eV. The atoms then move, by 1.4 amu^½ Å in mass-weighted distance, and give 0.65 eV to phonons, so the emission peaks at 3.92 eV. Of that relaxation, 0.39 eV is the correction for the cell's size, mostly for the ions' polarisation beyond it. The motion and its forces are only those within the cell. By the forces that set off that motion, the phonons' mean energy is 66 meV, and so the Huang–Rhys factor is 9.8. That makes the band 0.49 eV wide at half its height in the cold, and 0.53 eV at 300 K. The two states' parabolas cross 5.9 eV up, which is the classical barrier to capture without light. Any error in HSE06's gap passes into these energies.", "At a charge of 0 the electron settles on La, whose empty 4f levels r²SCAN puts too low, so that charge's energy and levels aren't settled.", "These numbers aren't settled, and are only for information. With the Fermi level at the valence-band top, the formation energy came out at 10.18 eV at a charge of 0. A localised carrier's energy is from an orbital of the distorted cell without it, and moves with its band edge from r²SCAN to HSE06. Counted from the valence-band top, the runs put the level (+1/0) at 4.57 eV.", "HSE06 often makes so wide a gap too narrow, by a few tenths of an eV or, in the widest, by over 2 eV, so levels may lie further from one edge or both than is given, and one just inside the true gap may be missed. The edges' error also passes into the formation energies of charged states, and of those with a shallow or localised carrier.", "The chemical potentials rest on energies at 0 K in r²SCAN, by our DFT code, of the elements, the host and any competing phases, each relaxed within its symmetry and searched for lower magnetic states in small cells. Those phases were picked from lists of known and predicted crystals by earlier calculations and learned potentials' estimates, so one may have been missed. Unmeasured cells that seem to be only the host with a little of the guest weren't counted."], "on HSE06": ["Our DFT code then relaxed the perfect cell and three of the defect's structures in HSE06, on the same lattice. The perfect cell's atoms moved by up to 0.03 Å, which gained 0.03 eV, and the defect's structures were given the same moves beforehand. The valence-band top and the gap of 5.48 eV are HSE06's by our DFT code for the crystal's own cell, whose atoms were relaxed likewise, but on a k-mesh and with its symmetry kept. That widened the gap by 0.16 eV.", "The study in r²SCAN has these doubts. At a charge of 0 the electron settles on La, whose empty 4f levels r²SCAN puts too low, so that charge's energy and levels aren't settled. The hybrid started only from its structures, so a level beside a charge of 0 isn't settled here either.", "At each structure's end our DFT code searched for a lower electronic state, with the net spin free. The atoms were held in that search, so it can miss a state that is lower only once they have moved. For the states that count it found none more than 0.03 eV lower.", "With r²SCAN, VASP also relaxed the states that are stable or nearly so in a larger supercell, of 200 atoms whose images lie 14.2 Å apart, and corrected them likewise. That changed their energies by −0.12 eV at +1 and −0.14 eV at 0. HSE06 wasn't run in that cell, and its energies at those charges are given the same changes. Any other charge takes the change of the nearest one that was repeated without a trapped carrier. Where its own electron is spread and not trapped, that state takes the change of the one without it.", "As the Fermi level rises through the gap, the defect's charge seems to go from +1 to 0. (+1/0) isn't settled, and came out 5.07 eV above the valence-band top and 0.40 eV below the conduction-band bottom. No negative state was found to be stable in the gap (but no starting structure put a second electron into the first one's distortion).", "Counting from the valence-band top, the study from r²SCAN's energies, in HSE06's gap of 5.32 eV on r²SCAN's structure, has (+1/0) at 4.57 eV. That study's energy at a charge of 0 isn't plain r²SCAN's, whose self-interaction tends to spread a carrier. The trapped electron's energy is taken from its orbital, as calculated in the same structure without that carrier. Not all of that study's levels are settled.", "At a charge of +1, it has 4 O at 2.20 to 2.25 Å and 1 La at 2.40 Å, and one La atom has moved 1.0 Å away from it. At a charge of 0, with one unpaired electron and 53% of the atoms' spin on two La, it has 4 O at 2.21 to 2.25 Å and 1 La at 2.43 Å, and one La atom has moved 1.0 Å away from it.", "The defect's own relaxation in HSE06 gained 0.03 eV at +1 and 0.04 eV at 0. With self-interaction taken out, the study in r²SCAN traps an electron 0.75 eV from the conduction-band bottom, at a charge of 0. Methods can differ by half an eV or more on such a carrier, even on one structure.", "The following capture's numbers are only for information, and aren't settled, since its level isn't. At a charge of 0 the defect can capture a hole from the valence-band top, which frees 5.07 eV. The atoms then move, by 1.5 amu^½ Å in mass-weighted distance, and give 0.48 eV to phonons, so the emission peaks at 4.60 eV. Of that relaxation, 0.20 eV is the correction for the cell's size, mostly for the ions' polarisation beyond it. The motion and its forces are only those within the cell. By the forces that set off that motion, the phonons' mean energy is 64 meV, and so the Huang–Rhys factor is 7.4. That makes the band 0.41 eV wide at half its height in the cold, and 0.45 eV at 300 K. The two states' parabolas cross 11.1 eV up, which is the classical barrier to capture without light. Any error in HSE06's gap passes into these energies.", "HSE06 often makes so wide a gap too narrow, by a few tenths of an eV or, in the widest, by over 2 eV, so levels may lie further from one edge or both than is given, and one just inside the true gap may be missed."], "on DD-RSH-CAM": ["Our DFT code then relaxed the perfect cell and three of the defect's structures in DD-RSH-CAM, on the same lattice. The perfect cell's atoms moved by up to 0.02 Å, which gained 0.02 eV, and the defect's structures were given the same moves beforehand. The valence-band top and the gap of 6.42 eV are DD-RSH-CAM's by our DFT code for the crystal's own cell, whose atoms were relaxed likewise, but on a k-mesh and with its symmetry kept. That widened the gap by 0.10 eV. DD-RSH-CAM's share of exact exchange falls from 100% at short range to 23% at long range, which is the inverse of the crystal's electronic permittivity, and is half way between at 0.3 Å.", "The study in r²SCAN has these doubts. At a charge of 0 the electron settles on La, whose empty 4f levels r²SCAN puts too low, so that charge's energy and levels aren't settled. The hybrid started only from its structures, so a level beside a charge of 0 isn't settled here either.", "At each structure's end our DFT code searched for a lower electronic state, with the net spin free. The atoms were held in that search, so it can miss a state that is lower only once they have moved. For the states that count it found none more than 0.03 eV lower.", "With r²SCAN, VASP also relaxed the states that are stable or nearly so in a larger supercell, of 200 atoms whose images lie 14.2 Å apart, and corrected them likewise. That changed their energies by −0.12 eV at +1 and −0.14 eV at 0. DD-RSH-CAM wasn't run in that cell, and its energies at those charges are given the same changes. Any other charge takes the change of the nearest one that was repeated without a trapped carrier. Where its own electron is spread and not trapped, that state takes the change of the one without it.", "As the Fermi level rises through the gap, the defect's charge seems to go from +1 to 0. (+1/0) isn't settled, and came out 5.80 eV above the valence-band top and 0.62 eV below the conduction-band bottom. No negative state was found to be stable in the gap (but no starting structure put a second electron into the first one's distortion).", "Counting from the valence-band top, the study from r²SCAN's energies, in HSE06's gap of 5.3 eV, has (+1/0) at 4.57 eV. That puts (+1/0) 0.75 eV below HSE06's conduction-band bottom. That study's energy at a charge of 0 isn't plain r²SCAN's, whose self-interaction tends to spread a carrier. The trapped electron's energy is taken from its orbital, as calculated in the same structure without that carrier. Not all of that study's levels are settled.", "At a charge of +1, it has 4 O at 2.20 to 2.25 Å and 1 La at 2.40 Å, and one La atom has moved 1.0 Å away from it. At a charge of 0, with one unpaired electron and 54% of the atoms' spin on two La, it has 4 O at 2.21 to 2.25 Å and 1 La at 2.43 Å, and one La atom has moved 1.0 Å away from it.", "The defect's own relaxation in DD-RSH-CAM gained 0.03 eV at +1 and 0.05 eV at 0. With self-interaction taken out, the study in r²SCAN traps an electron 0.75 eV from the conduction-band bottom, at a charge of 0. Methods can differ by half an eV or more on such a carrier, even on one structure.", "The following capture's numbers are only for information, and aren't settled, since its level isn't. At a charge of 0 the defect can capture a hole from the valence-band top, which frees 5.80 eV. The atoms then move, by 1.6 amu^½ Å in mass-weighted distance, and give 0.49 eV to phonons, so the emission peaks at 5.31 eV. Of that relaxation, 0.18 eV is the correction for the cell's size, mostly for the ions' polarisation beyond it. The motion and its forces are only those within the cell. By the forces that set off that motion, the phonons' mean energy is 64 meV, and so the Huang–Rhys factor is 7.6. That makes the band 0.42 eV wide at half its height in the cold, and 0.45 eV at 300 K. The two states' parabolas cross 14.4 eV up, which is the classical barrier to capture without light. Any error in DD-RSH-CAM's gap passes into these energies.", "In our tests on oxides of Zn, Cd or main-group metals, DD-RSH-CAM's gap was usually wider than the measured one, in nine of them by 0.7 eV on average. So this gap may be too wide, and levels may lie nearer one edge or both than is given."]}, "run_times": ["HSE06 single point, with a search for lower states, in our DFT code, 2 runs (80 to 81 atoms): 114 to 240 s each on 8 vCPUs (AMD EPYC).", "HSE06 relaxation, with a search for lower states, in our DFT code, 4 runs (80 to 81 atoms): 300 to 1,245 s each on 8 vCPUs (AMD EPYC).", "HSE06 band edges of the host in our DFT code (10 atoms): 9 s on 16 vCPUs (AMD EPYC).", "HSE06 relaxation of the host's own cell in our DFT code (10 atoms): 35 s on 8 vCPUs (Intel Xeon).", "HSE06 band edges of the host in our DFT code (10 atoms): 36 s on 8 vCPUs (Intel Xeon).", "DD-RSH-CAM single point, with a search for lower states, in our DFT code, 2 runs (80 to 81 atoms): 310 to 349 s each on 8 vCPUs (AMD EPYC, Intel Xeon).", "DD-RSH-CAM relaxation, with a search for lower states, in our DFT code, 4 runs (80 to 81 atoms): 354 to 1,549 s each on 8 vCPUs (AMD EPYC, Intel Xeon).", "DD-RSH-CAM band edges of the host in our DFT code (10 atoms): 19 s on 16 vCPUs (AMD EPYC).", "DD-RSH-CAM relaxation of the host's own cell in our DFT code (10 atoms): 54 s on 8 vCPUs (Intel Xeon).", "DD-RSH-CAM band edges of the host in our DFT code (10 atoms): 38 s on 8 vCPUs (AMD EPYC).", "HSE06 single point of a reference in our DFT code (1 atoms): 16 s on 8 vCPUs (AMD EPYC).", "r²SCAN single point, with a search for lower states, in our DFT code, 3 runs (80 to 81 atoms): 42 to 136 s each on 8 vCPUs (AMD EPYC, Intel Xeon).", "r²SCAN single point of a reference in our DFT code (1 atoms): 4 s on 8 vCPUs (AMD EPYC)."]}